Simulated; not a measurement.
{"formula": "H2BOF3·H2O", "space_group": "P2_1/c", "property": "band gap", "method": {"name": "HSE06, without phonons or spin–orbit coupling, but for the values that name the coupling", "program": "dft", "known_error": "In our tests on crystals of molecules or rare-gas atoms, HSE06's gap was 2 to 4.6 eV narrower than our G₀W₀'s and 3.8 narrower than one measured band gap, though 0.3 above one edge of absorption."}, "notes": ["Coordinates of k are in the reciprocal axes of the conventional cell."], "values": {"band_gap_eV": 9.58, "gap_type": "indirect", "valence_top_at": "zone-boundary point k = (0.5, 0, 0)", "conduction_bottom_at": "Γ", "least_direct_gap_eV": 9.64, "least_direct_gap_at": "Γ", "band_gap_with_spin_orbit_eV": 9.58}, "structure": {"cell": {"a": 5.37, "b": 7.137, "c": 8.521, "beta": 89.42}, "sites": [["H", "4e", 0.1081, 0.2115, 0.5141], ["H", "4e", 0.1151, 0.2588, 0.3212], ["H", "4e", 0.3316, 0.0626, 0.6635], ["H", "4e", 0.4005, 0.2256, 0.1622], ["B", "4e", 0.2454, 0.693, 0.5788], ["O", "4e", 0.0084, 0.2187, 0.4138], ["O", "4e", 0.26, 0.1884, 0.667], ["F", "4e", 0.2612, 0.5655, 0.7], ["F", "4e", 0.2798, 0.6114, 0.4322], ["F", "4e", 0.4219, 0.6636, 0.0991]], "relaxed_in": "r²SCAN+rVV10", "starting_structure": "a measured one from the Crystallography Open Database"}, "ground_state": {"method": "r²SCAN+rVV10", "program": "dft", "energy_above_hull_meV_per_atom": 0, "band_gap_eV": 8.11, "magnetic_order": "none"}, "notes_on_the_results": {"notes": ["Spin–orbit coupling doesn't change the gap in r²SCAN on this structure, and so is taken not to change HSE06's.", "The remaining notes are on the crystal's structure and ground state.", "Its volume ends 8% smaller than in the measured structure from which it began. The calculation leaves out thermal and zero-point expansion."]}, "run_times": {"this_property": ["HSE06 single point with band energies (40 atoms, 24 k-points, bands at 5 k-points): 23 s on 16 vCPUs (AMD EPYC).", "r²SCAN single point (40 atoms, 36 k-points): 10 s on 4 vCPUs (AMD EPYC).", "r²SCAN single point (40 atoms, 120 k-points): 9 s on 16 vCPUs (AMD EPYC).", "r²SCAN single point with band energies, 2 runs (40 atoms, 36 k-points): 7 s (bands at 15 k-points) and 12 s (bands at 75 k-points) on 16 vCPUs (AMD EPYC).", "r²SCAN+SOC single point with band energies (40 atoms, 36 k-points, with a search for the band edges over many further k-points): 18 s on 16 vCPUs (AMD EPYC).", "Together these used 19 vCPU-minutes.", "Of these, the runs added for a study of the band edges with spin–orbit coupling (methods run: r²SCAN, r²SCAN+SOC) used 13 vCPU-minutes.", "A calculation may also rest on runs that weren't added for it."]}}